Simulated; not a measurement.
{"formula": "Ba5As2OS", "space_group": "Cmc2_1", "property": "Seebeck coefficient against doping and temperature", "of": {"carriers": "electrons"}, "method": {"name": "Boltzmann equation at a constant relaxation time, on r²SCAN's bands with spin–orbit coupling and without rVV10", "program": "The DFT code and BoltzTraP2 26.3.1", "known_error": "In our tests on 18 doped crystals with gaps under 1 eV in r²SCAN, it missed 76 measured coefficients by 24 μV/K in the median, and nine in ten by under 100. Our checks add no k-points between the lines that a note describes, so a value can occasionally be off by several times what they show, above all where many bands cross near an edge, as in a supercell."}, "notes": ["Each mass is that of one parabolic band with as many electrons and the same conductivity or Seebeck coefficient. Those are of the electrons alone, and count the undoped crystal's own among them.", "While one sign of carrier conducts, the coefficient depends on how the relaxation time changes with energy, and not on its length. The second set of values has scattering in proportion to the density of states, which in doped crystals missed measurements by more, nearly always falling short, and sometimes had the wrong sign.", "The highest power factor is sought among the dopings of 10¹⁷ to 10²¹ per cm³ that give the coefficient the carriers' own sign, and leave the Fermi level within 0.5 eV of the gap.", "Doping only moves the Fermi level in the static crystal's bands, which is crude at 10²¹ per cm³. Phonon drag and polarons are left out, and whether the crystal can be so doped or so heated isn't calculated."], "caution": "Some of these results are doubtful; see the notes after them.", "values": {"net_doping_per_cm3": [1e+18, 1e+19, 1e+20, 1e+21], "seebeck_coefficient_microvolt_per_K": {"300 K": [-410, -221, -79, null], "600 K": [-507, -312, -134, -37], "900 K": [-453, -360, -175, -53]}, "seebeck_coefficient_with_scattering_by_density_of_states_microvolt_per_K": {"300 K": [-345, -159, -52, null], "600 K": [-447, -255, -99, 33], "900 K": [-422, -310, -135, 19]}, "seebeck_coefficient_by_axis_microvolt_per_K": {"a": {"300 K": [-407, -219, -78, null], "600 K": [-504, -309, -132, -32], "900 K": [-417, -357, -172, -46]}, "b": {"300 K": [-369, -175, 9, null], "600 K": [-429, -231, -34, -180], "900 K": [-158, -292, -139, -207]}, "c": {"300 K": [-417, -229, -84, null], "600 K": [-515, -320, -139, -32], "900 K": [-514, -367, -179, -49]}}, "conductivity_over_relaxation_time_1e18_per_ohm_m_s": {"300 K": [0.073, 0.71, 5.9, null], "600 K": [0.062, 0.61, 5.5, 31], "900 K": [0.067, 0.54, 5.0, 28]}, "conductivity_over_relaxation_time_by_axis_1e18_per_ohm_m_s": {"a": {"300 K": [0.12, 1.1, 9.2, null], "600 K": [0.098, 0.97, 8.5, 45], "900 K": [0.11, 0.85, 7.7, 40]}, "b": {"300 K": [0.011, 0.095, 0.33, null], "600 K": [0.0056, 0.052, 0.24, 3.0], "900 K": [0.0053, 0.033, 0.2, 2.9]}, "c": {"300 K": [0.09, 0.89, 8.1, null], "600 K": [0.082, 0.82, 7.6, 44], "900 K": [0.088, 0.75, 7.0, 40]}}, "undoped_seebeck_coefficient_microvolt_per_K": {"600 K": -80, "900 K": -118}, "undoped_seebeck_coefficient_with_scattering_by_density_of_states_microvolt_per_K": {"600 K": -121, "900 K": -161}, "undoped_seebeck_coefficient_by_axis_microvolt_per_K": {"a": {"600 K": 60, "900 K": -13}, "b": {"600 K": 406, "900 K": 359}, "c": {"600 K": -433, "900 K": -368}}, "undoped_conductivity_over_relaxation_time_1e18_per_ohm_m_s": {"600 K": 0.0015, "900 K": 0.036}, "undoped_conductivity_over_relaxation_time_by_axis_1e18_per_ohm_m_s": {"a": {"600 K": 0.0027, "900 K": 0.064}, "b": {"600 K": 0.00026, "900 K": 0.0054}, "c": {"600 K": 0.0014, "900 K": 0.037}}, "undoped_carriers_of_each_sign_per_cm3": {"600 K": 1.3e+16, "900 K": 3.9e+17}, "fermi_level_above_the_conduction_band_bottom_eV": {"300 K": [-0.06, 0.01, 0.13, null], "600 K": [-0.18, -0.05, 0.11, 0.49], "900 K": [-0.31, -0.14, 0.07, 0.45]}, "conductivity_mass_in_electron_masses": {"300 K": [0.39, 0.4, 0.48, null], "600 K": [0.45, 0.46, 0.52, 0.92], "900 K": [0.52, 0.52, 0.57, 1.0]}, "seebeck_mass_in_electron_masses": {"300 K": [0.52, 0.54, 0.59, null], "600 K": [0.56, 0.56, 0.56, 0.62], "900 K": [0.55, 0.55, 0.55, 0.6]}, "highest_power_factor_over_relaxation_time_1e10_W_per_m_K2_s": {"300 K": 4.3, "600 K": 10, "900 K": 15}, "doping_at_that_power_factor_per_cm3": {"300 K": 4e+19, "600 K": 7e+19, "900 K": 1e+20}, "seebeck_coefficient_at_that_power_factor_microvolt_per_K": {"300 K": -130, "600 K": -155, "900 K": -163}, "gap_of_these_bands_eV": 0.81}, "structure": {"cell": {"a": 4.682, "b": 18.909, "c": 13.19}, "sites": [["Ba", "4a", 0, 0.0054, 0], ["Ba", "4a", 0, 0.137, 0.2252], ["Ba", "4a", 0, 0.1733, 0.5848], ["Ba", "4a", 0, 0.2099, 0.8987], ["Ba", "4a", 0, 0.4635, 0.2482], ["As", "4a", 0, 0.3705, 0.5385], ["As", "4a", 0, 0.3875, 0.9123], ["O", "4a", 0, 0.0427, 0.6739], ["S", "4a", 0, 0.2978, 0.2365]], "relaxed_in": "r²SCAN+rVV10", "starting_structure": "a calculated one from the Alexandria database"}, "ground_state": {"method": "r²SCAN+rVV10", "program": "dft", "energy_above_hull_meV_per_atom": 36, "magnetic_order": "none"}, "notes_on_the_results": {"notes": ["The undoped crystal's own electrons and holes change the coefficient by 10 μV/K or more up to 10¹⁸ per cm³ at 900 K, and the second set's often at heavier doping and lower temperature too. Those values hang on the gap, and on giving electrons and holes the same relaxation time. r²SCAN usually makes a gap too narrow. HSE06 gives these bands a gap of 1.12 eV.", "The bands have a gap of 0.81 eV, against a gap of 0.83 eV without spin–orbit coupling.", "The sums count the calculated bands' states within 1.2 eV of the band edges, with BoltzTraP2's limit on the Fermi function's argument (fd._FD_XMAX) set to 60. For the second set, our script finds the mean squared velocity at each energy in bins of 0.005 meV, on up to eight randomly shifted k-meshes.", "BoltzTraP2 interpolated the bands from 432 k-points that symmetry leaves distinct, and misses further points near the edges by about 2 meV. The crystal's lattice planes lie up to 13.2 Å apart, so each k-point near a band edge was put on a line of 16 across the zone, at right angles to those planes. As a check, the sums were repeated with lines of half as many, and with a Fourier series that is smoother from one line to the next, each time with other random shifts. That changes the given tables of Seebeck coefficients and conductivities by 4% or less, with a coefficient's size taken as at least 86 μV/K and at most 500.", "The undoped values hang on the gap, and the coefficient above all on the assumption that electrons and holes have the same relaxation time. At 600 K they hold only for a perfect crystal, since a real one's defects can outnumber so few carriers. At 300 K so few carriers cross the gap that they aren't given.", "A null Seebeck coefficient at one doping is where the Fermi level would lie over 0.5 eV beyond the gap, which wasn't calculated.", "The values without an axis are for grains of all orientations side by side. It can conduct under 5% as well along b as it does at best, so the coefficient there is of little use, and a few carriers of the other sign can set it.", "The remaining notes are on the crystal's structure and ground state.", "At its size, the gap in r²SCAN+rVV10 is typically 20 to 40% too narrow, by our tests, and can be under half the real one."]}, "run_times": {"this_property": ["r²SCAN single point, 2 runs (18 atoms): 26 s (20 k-points) and 51 s (80 k-points) on 4 vCPUs (AMD EPYC).", "r²SCAN single point with band energies, 2 runs (18 atoms, 40 k-points): 23 s (bands at 18 k-points) and 44 s (bands at 66 k-points) on 16 vCPUs (AMD EPYC).", "r²SCAN+SOC single point with band energies, 3 runs (18 atoms, 48 k-points): from 74 s (bands at 26 k-points) to 1.8 min (bands at 55 k-points) on 16 vCPUs (Intel Xeon), summing to 4.4 min.", "r²SCAN+SOC single point with band energies, 2 runs (18 atoms, 48 k-points, bands at 171 k-points): 7.4 to 7.5 min each on 16 vCPUs (Intel Xeon).", "BoltzTraP2, band interpolation and Boltzmann transport, 3 runs (18 atoms, 32 bands): from 22 s (228 irreducible k-points) to 26 s (432 irreducible k-points) on 4 vCPUs (AMD EPYC), summing to 70 s.", "Together these used 5.6 vCPU-hours."]}}